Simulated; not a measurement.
{"title": "Ge₂H₆(g) + H* → GeH₃* + GeH₄(g), at a surface Ge atom next to Ge on H-covered Si(001)-2×1", "sort": "exchange with a surface group", "process": "epitaxy on Si from the vapour, or its doping, pretreatment or contamination", "equation": "Ge₂H₆(g) + H* → GeH₃* + GeH₄(g)", "surface": "H-covered Si(001)-2×1: rows of dimers, eight to a cell. Each dangling bond bears H. The site is the two atoms of one dimer (Ge and Ge), which each bear H. The step takes place at the first of those two atoms. In the equation, * marks a group on the surface.", "molecules": ["digermane"], "series": [{"series": "exchange with a surface group, as the reaction changes (crystal: Si; face: (001)-2×1; cover of the other sites: H; at a surface Ge atom next to Ge)", "what_changes": "the reaction", "here": "Ge₂H₆(g) + H* → GeH₃* + GeH₄(g)"}, {"series": "exchange with a surface group, as the site's atoms change (reaction: Ge₂H₆(g) + H* → GeH₃* + GeH₄(g); crystal: Si; face: (001)-2×1; cover of the other sites: H)", "what_changes": "the site's atoms", "here": "at a surface Ge atom next to Ge"}], "method": {"slab": "The slab has 7 atomic layers, and was built at the bulk's r²SCAN+rVV10 lattice constants. Its lowest two layers are held, as is the underside's ending of H. The top's reconstruction and cover were chosen, and weren't tested against others. For this record DFT relaxed all but the 64 held atoms of the slab's 160 (Ge₂Si₁₁₀H₄₈), in a periodic cell of 15.37 by 15.37 Å at 90° (2.36 nm²) that is 27.5 Å high.", "dft": "Plane-wave PAW DFT in our DFT code, with a cutoff of 510 eV (around which the plane waves fade out), the single k-point (0.25, 0.25), Gaussian smearing of 0.02 eV and a dipole correction. Each gas is one molecule in a box, at the same cutoff. Structures were converged on r²SCAN+rVV10's own forces, to 0.03 eV/Å unless a doubt says otherwise, by our optimiser, in which a learned potential only chooses the next point. Each energy is then a single point with a search for lower electronic states, magnetic ones included. The values in HSE06-D3(BJ), rev-vdW-DF2, RPBE and ωB97M-V are such single points on r²SCAN+rVV10's structures, and not those methods' own minima or saddles. RPBE has no dispersion term, so can put a state that dispersion binds, as it does a large adsorbed molecule, far too high.", "search": "Paths were searched with the potential PET-MAD (PET-MAD-S 1.6, learned from r²SCAN without spin), with D3(BJ) added. From 2 choices of reacting atoms it relaxed 112 poses with the bonds half made, tried to climb from 16 of them to saddles, and drove the bonds from 10 other starts, and found 3 paths, repeats included. The choices were of these sorts: the two bonds swap partners; the molecule's Ge atom gives one of its own H atoms to the leaving group, and takes the surface's. 3 of the lowest paths were then tried in DFT. The record gives one that runs downhill from the gas if there is one, and otherwise the lowest, preferring those without side reactions. Each saddle has a negative curvature in DFT, and was followed down on both sides. A lower path, or another reaction altogether, may exist. Any barrier between the gas and the path's start wasn't searched for in DFT.", "clusters": "A value “on a cluster” is the slab's in ωB97M-V, plus the named method's less ωB97M-V's on H16Ge4Si2, which is cut from each structure around the reacting atoms, with H on its 8 cut bonds. A gas is its own cluster. Those runs are our DFT code's, all-electron and scalar-relativistic, with the functionals in x2c-TZVPPall with added diffuse functions, and with no counterpoise correction. CCSD(T) is on restricted Hartree–Fock orbitals, with a frozen core and frozen natural orbitals, in x2c-TZVPPall, and MP2 adds the step to x2c-QZVPPall with diffuse functions, without extrapolating. Whatever the cluster leaves out, such as most of a molecule's binding by dispersion, stays the hybrid's. As a test of the cut, the change from r²SCAN+rVV10 to ωB97M-V in the barrier differs by 0.06 eV between cluster and slab, or 4% of that value.", "zero_point_terms": "They are harmonic, from the vibrations of 14 atoms at and around the reacting bonds, with all the others held. Each is for r²SCAN+rVV10's own states, and needn't suit a method whose value is between others.", "warnings": "The optimiser's points go through the program's interface for dynamics, which can warn of a trajectory's energy whenever the search jumps to an unrelated structure. A real change of electronic state at a given structure shows against its single point, and is then listed as a doubt."}, "known_errors": ["This sort of step hasn't been checked against measurements. Where 17 of our saddles' energies from the gas were set against experiments, mostly for small molecules on silicon and metals, r²SCAN+rVV10 was off by 0.38 eV on average (70% of their mean size), and too low in 16. On the same structures the error was 0.30 eV (55%) in rev-vdW-DF2, 0.28 eV (51%) in RPBE.", "In 94 random steps of this kind, a second search with two to four times the tries found a path more than 0.1 eV lower, or one with no barrier, in 6, where barriers averaged 1.0 eV. Six slower ones hadn't ended, and neither search can find a mechanism that wasn't among its routes.", "On our structures, mostly of non-metals, VASP's single points repeated 133 of r²SCAN+rVV10's barriers to 0.008 eV on average (1% of their mean size), and 159 reaction energies to 0.012 eV (1%). A finer k-mesh moved such values by under 0.01 eV on average (under 1%), and by 0.17 eV at most.", "Energies are electronic ones, extrapolated to no smearing, with no zero-point, thermal or entropy terms and no spin–orbit coupling. They hold for this slab and coverage, and the slab's size wasn't varied for this case."], "reacting_bonds": {"site_and_mechanism": "the molecule's Ge atom gives one of its own H atoms to the leaving group, and takes the surface's", "bonds_to_form": ["Ge161–Ge11", "Ge161–H159", "H166–Ge162"], "bonds_to_break": ["Ge161–Ge162", "Ge161–H166", "Ge11–H159"]}, "outcome": "Two saddles were found on the path.", "values": [{"quantity": "barrier", "definition": "The energy of saddle 1 less that of the adsorbed complex. It's the path's largest rise from a minimum to a later saddle. The path itself starts 0.05 eV above the latter, and no barrier between those two was calculated. In RPBE, another of the path's saddles or minima gives a larger value, which is the one given.", "eV": {"r²SCAN+rVV10": 1.61, "CCSD(T) on a cluster": 1.82, "HSE06-D3(BJ)": 1.7, "rev-vdW-DF2": 1.44, "RPBE": 1.26, "ωB97M-V": 1.82}, "agreement": "The slab's 4 methods with dispersion span 0.38 eV, or 24% of r²SCAN+rVV10's value.", "zero_point_term_to_add_eV": {"r²SCAN+rVV10": -0.1}}, {"quantity": "saddle's energy from the gas", "definition": "The energy of saddle 1 less that of the reactants apart. It's negative where the saddle lies below the gas's level. In RPBE, another of the path's saddles or minima gives a larger value, which is the one given.", "eV": {"r²SCAN+rVV10": 1.26, "CCSD(T) on a cluster": 1.34, "HSE06-D3(BJ)": 1.16, "rev-vdW-DF2": 1.1, "RPBE": 1.65, "ωB97M-V": 1.32}, "agreement": "The slab's 4 methods with dispersion agree on the sign, and span 0.22 eV, or 17% of r²SCAN+rVV10's value. RPBE, without dispersion, has the same sign as r²SCAN+rVV10.", "zero_point_term_to_add_eV": {"r²SCAN+rVV10": -0.07}}, {"quantity": "reverse barrier", "definition": "The energy of saddle 1 less that of the path's end. It's the largest such rise on the way back from the path's end. In RPBE, another of the path's saddles or minima gives a larger value, which is the one given.", "eV": {"r²SCAN+rVV10": 1.73, "CCSD(T) on a cluster": 1.94, "HSE06-D3(BJ)": 1.85, "rev-vdW-DF2": 1.59, "RPBE": 1.54, "ωB97M-V": 1.9}, "agreement": "The slab's 4 methods with dispersion span 0.31 eV, or 18% of r²SCAN+rVV10's value.", "zero_point_term_to_add_eV": {"r²SCAN+rVV10": -0.09}}, {"quantity": "largest rise", "definition": "Each method's own largest rise from one state to a later one, between the reactants and the products, among the states that it calculated. In r²SCAN+rVV10 it's from the adsorbed complex to saddle 1.", "eV": {"r²SCAN+rVV10": 1.61, "CCSD(T) on a cluster": 1.82, "HSE06-D3(BJ)": 1.7, "rev-vdW-DF2": 1.44, "RPBE": 1.65, "ωB97M-V": 1.82}, "agreement": "The slab's 4 methods with dispersion span 0.38 eV, or 24% of r²SCAN+rVV10's value.", "zero_point_term_to_add_eV": {"r²SCAN+rVV10": -0.1}}, {"quantity": "adsorption energy", "definition": "The energy of the adsorbed complex less that of the reactants apart. It's negative where the gas binds, before it reacts. Only places near the reacting sites were searched.", "eV": {"r²SCAN+rVV10": -0.35, "CCSD(T) on a cluster": -0.49, "HSE06-D3(BJ)": -0.54, "rev-vdW-DF2": -0.34, "RPBE": 0.39, "ωB97M-V": -0.49}, "agreement": "The slab's 4 methods with dispersion agree on the sign, and span 0.20 eV, or 57% of r²SCAN+rVV10's value. RPBE, without dispersion, has the opposite sign to r²SCAN+rVV10.", "zero_point_term_to_add_eV": {"r²SCAN+rVV10": 0.03}}, {"quantity": "reaction energy", "definition": "The energy of the products apart less that of the reactants apart. It's negative where the step releases energy. The surface after was relaxed from this path's end, and may not be in its lowest form.", "eV": {"r²SCAN+rVV10": -0.27, "CCSD(T) on a cluster": -0.31, "HSE06-D3(BJ)": -0.37, "rev-vdW-DF2": -0.29, "RPBE": -0.09, "ωB97M-V": -0.29}, "agreement": "The slab's 4 methods with dispersion agree on the sign, and span 0.10 eV, or 37% of r²SCAN+rVV10's value. RPBE, without dispersion, has the same sign as r²SCAN+rVV10.", "zero_point_term_to_add_eV": {"r²SCAN+rVV10": -0.02}}, {"quantity": "reaction energy before anything leaves", "definition": "The energy of the path's end less that of the reactants apart.", "eV": {"r²SCAN+rVV10": -0.47, "CCSD(T) on a cluster": -0.6, "HSE06-D3(BJ)": -0.69, "rev-vdW-DF2": -0.5, "RPBE": 0.1, "ωB97M-V": -0.57}, "agreement": "The slab's 4 methods with dispersion agree on the sign, and span 0.22 eV, or 47% of r²SCAN+rVV10's value. RPBE, without dispersion, has the opposite sign to r²SCAN+rVV10.", "zero_point_term_to_add_eV": {"r²SCAN+rVV10": 0.02}}, {"quantity": "desorption energy of what leaves", "definition": "The energy of the products apart less that of the path's end. It includes the surface's relaxation afterwards, and no barrier to it was searched for.", "eV": {"r²SCAN+rVV10": 0.2, "CCSD(T) on a cluster": 0.29, "HSE06-D3(BJ)": 0.32, "rev-vdW-DF2": 0.21, "RPBE": -0.19, "ωB97M-V": 0.28}, "agreement": "The slab's 4 methods with dispersion agree on the sign, and span 0.12 eV, or 60% of r²SCAN+rVV10's value. RPBE, without dispersion, has the opposite sign to r²SCAN+rVV10.", "zero_point_term_to_add_eV": {"r²SCAN+rVV10": -0.03}}], "rate_constants": {"about": "log₁₀ of rates in s⁻¹ over one saddle at one site, by harmonic transition-state theory. Each takes its method's energies, and r²SCAN+rVV10's quantum vibrations of the atoms that the zero-point terms cover, with those under 50 cm⁻¹ raised to that. The spread is that of the methods with dispersion. It isn't the whole error, since tunnelling, other paths, anharmonic motion and the other atoms' entropy are left out. None is given where a barrier is too low for the theory, or from a molecule that the method binds by under 3kT. They haven't been checked against measurements, and aren't rates of growth or etching.", "tables": [{"of": "From the gas over saddle 1. It's for a free site and an ideal gas at 1 Torr, and holds while adsorbed molecules mostly desorb again. None is given where they would mostly fill the site. In RPBE another saddle or minimum gives a larger rise, so there the step is probably slower.", "rates": [{"celsius": 400, "log10_per_second": {"r²SCAN+rVV10": -6.6, "CCSD(T) on a cluster": -7.1, "HSE06-D3(BJ)": -5.8, "rev-vdW-DF2": -5.3, "RPBE": -9.0, "ωB97M-V": -7.0}, "spread_in_decades": 1.8}, {"celsius": 600, "log10_per_second": {"r²SCAN+rVV10": -4.2, "CCSD(T) on a cluster": -4.7, "HSE06-D3(BJ)": -3.7, "rev-vdW-DF2": -3.3, "RPBE": -6.1, "ωB97M-V": -4.6}, "spread_in_decades": 1.4}, {"celsius": 800, "log10_per_second": {"r²SCAN+rVV10": -2.7, "CCSD(T) on a cluster": -3.1, "HSE06-D3(BJ)": -2.3, "rev-vdW-DF2": -2.0, "RPBE": -4.3, "ωB97M-V": -3.0}, "spread_in_decades": 1.1}, {"celsius": 1000, "log10_per_second": {"r²SCAN+rVV10": -1.7, "CCSD(T) on a cluster": -2.0, "HSE06-D3(BJ)": -1.3, "rev-vdW-DF2": -1.0, "RPBE": -3.0, "ωB97M-V": -1.9}, "spread_in_decades": 1.0}]}, {"of": "From the adsorbed complex over saddle 1. The molecule can desorb instead, so this doesn't rank gases by how readily they react. In RPBE another saddle or minimum gives a larger rise, so there the step is probably slower.", "rates": [{"celsius": 400, "log10_per_second": {"r²SCAN+rVV10": 2.2, "CCSD(T) on a cluster": 0.5, "HSE06-D3(BJ)": 1.5, "rev-vdW-DF2": 3.4, "RPBE": null, "ωB97M-V": 0.6}, "spread_in_decades": 2.9}, {"celsius": 600, "log10_per_second": {"r²SCAN+rVV10": 4.8, "CCSD(T) on a cluster": 3.6, "HSE06-D3(BJ)": 4.3, "rev-vdW-DF2": 5.8, "RPBE": null, "ωB97M-V": 3.7}, "spread_in_decades": 2.2}, {"celsius": 800, "log10_per_second": {"r²SCAN+rVV10": 6.5, "CCSD(T) on a cluster": 5.5, "HSE06-D3(BJ)": 6.1, "rev-vdW-DF2": 7.4, "RPBE": null, "ωB97M-V": 5.6}, "spread_in_decades": 1.9}, {"celsius": 1000, "log10_per_second": {"r²SCAN+rVV10": null, "CCSD(T) on a cluster": 6.9, "HSE06-D3(BJ)": 7.3, "rev-vdW-DF2": null, "RPBE": null, "ωB97M-V": 6.9}}]}, {"of": "Backwards from the path's end over saddle 1. The molecule can desorb instead, so this doesn't rank gases by how readily they react. In RPBE another saddle or minimum gives a larger rise, so there the step is probably slower.", "rates": [{"celsius": 400, "log10_per_second": {"r²SCAN+rVV10": null, "CCSD(T) on a cluster": -1.6, "HSE06-D3(BJ)": -1.0, "rev-vdW-DF2": null, "RPBE": null, "ωB97M-V": -1.3}}, {"celsius": 600, "log10_per_second": {"r²SCAN+rVV10": null, "CCSD(T) on a cluster": 1.6, "HSE06-D3(BJ)": 2.1, "rev-vdW-DF2": null, "RPBE": null, "ωB97M-V": 1.9}}, {"celsius": 800, "log10_per_second": {"r²SCAN+rVV10": null, "CCSD(T) on a cluster": null, "HSE06-D3(BJ)": 4.1, "rev-vdW-DF2": null, "RPBE": null, "ωB97M-V": null}}]}]}, "notes": ["Where two minima follow each other on the path, the saddle between them wasn't located. They can differ in conformation or in bonding."], "states": {"about": "All of these are r²SCAN+rVV10's, unless a key names another method. An atom's number is its place in the cell, and a bonded neighbour is any atom within about 1.3 times the sum of the covalent radii, which at a saddle can be a mere contact. Energies count from the surface before the step, with any arriving gas far away. An imaginary wavenumber is from DFT's curvature along a direction that the optimiser's model gave, so its size is a lower limit. Stiff vibrations are the harmonic ones above 1300 cm⁻¹, of the atoms around the reacting bonds alone. Bader's charges are left out where their basins were doubtful, and on a slab with covalent bonds between like atoms, where their signs can mislead. Löwdin's are on another scale, and are too positive by the electrons that their orbitals miss, as their mean shows. A slab's gap and edges are those of the whole thin slab at its k-points, surface states and underside included, so they aren't the material's own. Those points omit Γ, so they can overstate even the slab's gap, and serve only to compare states. Where a molecule has no bound empty level, its LUMO is a state of its box. The dipole is the whole cell's, and is positive where its positive end is on top.", "in_order": [{"state": "the surface before the step", "is": "a minimum", "lengths_Å": {"Ge11–H159": 1.54}, "stiff_vibrations_per_cm": [2061, 2067], "bonded_neighbours_Å": {"Ge11": "H159 1.54, Si23 2.39, Si27 2.39, Ge12 2.49", "H159": "Ge11 1.54"}, "loewdin_charges_e": {"Ge11": 0.05, "H159": -0.01, "mean of all atoms": 0.04}, "gap_eV": {"r²SCAN+rVV10": 1.99, "HSE06-D3(BJ)": 2.44}, "band_edges_from_the_vacuum_eV": {"r²SCAN+rVV10": {"highest_filled": -5.37, "lowest_empty": -3.38}, "HSE06-D3(BJ)": {"highest_filled": -5.62, "lowest_empty": -3.17}}, "dipole_e_Å": 0.21}, {"state": "the arriving gas", "is": "a molecule of Ge₂H₆", "lengths_Å": {"H166–Ge162": 3.26, "Ge161–Ge162": 2.4, "Ge161–H166": 1.52}, "stiff_vibrations_per_cm": [2136, 2141, 2145, 2146, 2155, 2156], "bonded_neighbours_Å": {"Ge161": "H168 1.52, H167 1.52, H166 1.52, Ge162 2.40", "Ge162": "H164 1.52, H165 1.52, H163 1.52, Ge161 2.40", "H166": "Ge161 1.52"}, "loewdin_charges_e": {"Ge161": 0.28, "Ge162": 0.28, "H166": -0.04, "mean of all atoms": 0.04}, "homo_lumo_gap_eV": {"r²SCAN+rVV10": 6.99, "HSE06-D3(BJ)": 7.16}}, {"state": "the adsorbed complex", "is": "a minimum off the path, the lowest that was found with the gas whole, which may lie at another site", "energy_eV": -0.35, "lengths_Å": {"H166–Ge162": 3.28, "Ge161–Ge162": 2.41, "Ge161–H166": 1.53, "Ge161–H157": 2.88, "Ge161–H156": 2.88}, "stiff_vibrations_per_cm": [2062, 2069, 2106, 2115, 2127, 2134, 2135, 2143], "bonded_neighbours_Å": {"H156": "Si14 1.49", "H157": "Si15 1.49", "Ge161": "H166 1.53, H168 1.53, H167 1.53, Ge162 2.41", "Ge162": "H165 1.53, H164 1.53, H163 1.53, Ge161 2.41", "H166": "Ge161 1.53"}, "loewdin_charges_e": {"H156": -0.07, "H157": -0.07, "Ge161": 0.25, "Ge162": 0.25, "H166": -0.03, "mean of all atoms": 0.04}, "gap_eV": {"r²SCAN+rVV10": 1.99, "HSE06-D3(BJ)": 2.44}, "dipole_e_Å": 0.22}, {"state": "the path's start", "is": "a minimum", "energy_eV": -0.3, "lengths_Å": {"Ge161–Ge11": 4.43, "Ge161–H159": 3.23, "H166–Ge162": 3.28, "Ge161–Ge162": 2.41, "Ge161–H166": 1.53, "Ge11–H159": 1.53}}, {"state": "saddle 1", "is": "a saddle", "energy_eV": 1.26, "lengths_Å": {"Ge161–Ge11": 4.46, "Ge161–H159": 3.13, "H166–Ge162": 2.18, "Ge161–Ge162": 2.66, "Ge161–H166": 1.57, "Ge11–H159": 1.54}, "angles_deg": {"Ge162–Ge161–Ge11": 141, "H166–Ge161–Ge11": 156, "H159–Ge11–Ge161": 25, "Ge162–Ge161–H159": 149, "H166–Ge161–H159": 155, "Ge11–H159–Ge161": 143, "Ge161–Ge162–H166": 36, "Ge161–H166–Ge162": 89}, "imaginary_wavenumber_per_cm": 193, "stiff_vibrations_per_cm": [1958, 1991, 2007, 2050, 2064, 2098, 2130, 2142], "bonded_neighbours_Å": {"Ge11": "H159 1.54, Si27 2.39, Si23 2.39, Ge12 2.49", "H159": "Ge11 1.54", "Ge161": "H168 1.56, H167 1.56, H166 1.57, Ge162 2.66", "Ge162": "H164 1.53, H165 1.53, H163 1.53, Ge161 2.66", "H166": "Ge161 1.57"}, "loewdin_charges_e": {"Ge11": 0.06, "H159": -0.02, "Ge161": 0.05, "Ge162": 0.46, "H166": -0.01, "mean of all atoms": 0.04}, "gap_eV": {"r²SCAN+rVV10": 1.99, "HSE06-D3(BJ)": 2.44}, "dipole_e_Å": 0.25}, {"state": "intermediate 1", "is": "a minimum", "energy_eV": 0.88, "lengths_Å": {"Ge161–Ge11": 3.0, "Ge161–H159": 1.78, "H166–Ge162": 1.52, "Ge161–Ge162": 4.53, "Ge161–H166": 3.3, "Ge11–H159": 1.68}}, {"state": "intermediate 2", "is": "a minimum", "energy_eV": 1.09, "lengths_Å": {"Ge161–Ge11": 2.7, "Ge161–H159": 1.82, "H166–Ge162": 1.52, "Ge161–Ge162": 4.99, "Ge161–H166": 5.29, "Ge11–H159": 1.66}}, {"state": "saddle 2", "is": "a saddle", "energy_eV": 1.13, "lengths_Å": {"Ge161–Ge11": 2.53, "Ge161–H159": 1.73, "H166–Ge162": 1.52, "Ge161–Ge162": 5.15, "Ge161–H166": 5.58, "Ge11–H159": 1.83}, "angles_deg": {"Ge162–Ge161–Ge11": 115, "H166–Ge161–Ge11": 118, "H159–Ge11–Ge161": 43, "Ge162–Ge161–H159": 121, "H166–Ge161–H159": 135, "Ge11–H159–Ge161": 91, "Ge161–Ge162–H166": 98, "Ge161–H166–Ge162": 66}, "imaginary_wavenumber_per_cm": 196, "stiff_vibrations_per_cm": [1444, 1974, 2011, 2071, 2136, 2157, 2165, 2174], "bonded_neighbours_Å": {"Ge11": "H159 1.83, Si23 2.39, Si27 2.41, Ge12 2.52, Ge161 2.53", "H159": "Ge161 1.73, Ge11 1.83", "Ge161": "H168 1.55, H167 1.56, H159 1.73, Ge11 2.53", "Ge162": "H163 1.52, H165 1.52, H166 1.52, H164 1.53", "H166": "Ge162 1.52"}, "loewdin_charges_e": {"Ge11": 0.09, "H159": 0.04, "Ge161": 0.01, "Ge162": 0.36, "H166": -0.04, "mean of all atoms": 0.04}, "gap_eV": {"r²SCAN+rVV10": 1.92, "HSE06-D3(BJ)": 2.35}, "dipole_e_Å": 0.1}, {"state": "the path's end", "is": "a minimum", "energy_eV": -0.47, "lengths_Å": {"Ge161–Ge11": 2.42, "Ge161–H159": 1.53, "H166–Ge162": 1.52, "Ge161–Ge162": 5.77, "Ge161–H166": 6.26, "Ge11–H159": 3.26}, "stiff_vibrations_per_cm": [2059, 2116, 2133, 2135, 2141, 2157, 2166, 2168], "bonded_neighbours_Å": {"Ge11": "Si27 2.39, Si23 2.39, Ge161 2.42, Ge12 2.50", "H159": "Ge161 1.53", "Ge161": "H168 1.53, H167 1.53, H159 1.53, Ge11 2.42", "Ge162": "H163 1.52, H165 1.52, H166 1.52, H164 1.52", "H166": "Ge162 1.52"}, "loewdin_charges_e": {"Ge11": -0.04, "H159": -0.04, "Ge161": 0.28, "Ge162": 0.36, "H166": -0.04, "mean of all atoms": 0.04}, "gap_eV": {"r²SCAN+rVV10": 1.99, "HSE06-D3(BJ)": 2.44}, "dipole_e_Å": 0.24}, {"state": "the surface after the step", "is": "a minimum", "lengths_Å": {"Ge161–Ge11": 2.42, "Ge161–H159": 1.53, "Ge11–H159": 3.26}, "stiff_vibrations_per_cm": [2059, 2117, 2134, 2138], "bonded_neighbours_Å": {"Ge11": "Si27 2.39, Si23 2.40, Ge161 2.42, Ge12 2.50", "H159": "Ge161 1.53", "Ge161": "H168 1.53, H167 1.53, H159 1.53, Ge11 2.42"}, "loewdin_charges_e": {"Ge11": -0.04, "H159": -0.04, "Ge161": 0.28, "mean of all atoms": 0.04}, "gap_eV": {"r²SCAN+rVV10": 1.99, "HSE06-D3(BJ)": 2.44}, "band_edges_from_the_vacuum_eV": {"r²SCAN+rVV10": {"highest_filled": -5.36, "lowest_empty": -3.37}, "HSE06-D3(BJ)": {"highest_filled": -5.61, "lowest_empty": -3.17}}, "dipole_e_Å": 0.22}, {"state": "the leaving gas", "is": "a molecule of GeH₄", "lengths_Å": {"H166–Ge162": 1.52}, "stiff_vibrations_per_cm": [2165, 2174, 2175, 2176], "bonded_neighbours_Å": {"Ge162": "H166 1.52, H163 1.52, H165 1.52, H164 1.52", "H166": "Ge162 1.52"}, "loewdin_charges_e": {"Ge162": 0.39, "H166": -0.04, "mean of all atoms": 0.04}, "homo_lumo_gap_eV": {"r²SCAN+rVV10": 8.5, "HSE06-D3(BJ)": 8.66}}]}, "structures": {"about": "Positions in Å of the reacting groups and the atoms that hold them, with the vacuum along +z. The slab is periodic in its plane, so two bonded atoms may be printed a cell apart. The minima and saddles are r²SCAN+rVV10's.", "the path's start": "Ge11 8.38 7.69 15.03; Ge12 10.87 7.69 15.03; Si23 7.79 5.74 13.78; Si27 7.79 9.63 13.77; H159 7.84 7.70 16.47; Ge161 5.48 6.09 17.97; Ge162 3.29 5.48 18.76; H163 2.22 5.82 17.73; H164 3.20 3.99 19.06; H165 2.97 6.24 20.04; H166 6.56 5.35 18.76; H167 5.65 5.74 16.50; H168 5.71 7.58 18.14", "saddle 1": "Ge11 8.37 7.69 15.03; Ge12 10.86 7.69 15.03; Si23 7.79 5.74 13.77; Si27 7.79 9.64 13.76; H159 7.81 7.70 16.46; Ge161 5.79 6.26 18.37; Ge162 3.31 5.44 18.87; H163 2.41 5.94 17.74; H164 3.26 3.91 18.90; H165 2.84 6.01 20.20; H166 5.37 5.33 19.57; H167 5.13 5.47 17.20; H168 4.73 7.39 18.57", "saddle 2": "Ge11 8.36 7.67 15.01; Ge12 10.88 7.70 15.03; Si23 7.78 5.72 13.75; Si27 7.79 9.64 13.75; H159 7.03 8.12 16.18; Ge161 7.66 7.02 17.36; Ge162 5.75 2.26 17.84; H163 5.81 3.76 18.08; H164 5.77 1.99 16.34; H165 4.48 1.68 18.44; H166 6.97 1.59 18.47; H167 6.22 6.44 17.22; H168 7.46 8.28 18.25", "the path's end": "Ge11 8.35 7.69 15.04; Ge12 10.85 7.69 15.03; Si23 7.79 5.75 13.77; Si27 7.80 9.63 13.75; H159 6.17 8.70 17.25; Ge161 7.40 7.79 17.27; Ge162 5.75 2.30 17.85; H163 5.78 3.80 18.07; H164 5.76 2.01 16.36; H165 4.49 1.71 18.47; H166 6.98 1.67 18.49; H167 6.99 6.40 17.75; H168 8.42 8.37 18.25"}, "run_times": ["relaxations with the learned potential PET-MAD and D3(BJ) (160 atoms): 35 s on 8 vCPUs (AMD EPYC).", "search for the step's paths with the learned potential PET-MAD and D3(BJ) (168 atoms): 3,593 s on 16 vCPUs (AMD EPYC).", "r²SCAN+rVV10 relaxation in our DFT code, with the learned potential PET-MAD choosing the steps, 5 runs (160 to 168 atoms): 54 to 73 s each on 16 vCPUs (AMD EPYC).", "r²SCAN+rVV10 single point in our DFT code, with a search for lower electronic states, 11 runs (160 to 168 atoms): 103 to 162 s each on 16 vCPUs (AMD EPYC).", "r²SCAN+rVV10 relaxation of a molecule in our DFT code, with the learned potential PET-MAD choosing the steps, 2 runs (5 to 8 atoms): 21 to 23 s each on 8 vCPUs (AMD EPYC).", "r²SCAN+rVV10 single point of a molecule in our DFT code, with a search for lower electronic states, 2 runs (5 to 8 atoms): 20 to 23 s each on 8 vCPUs (AMD EPYC).", "r²SCAN+rVV10 search for saddles and their ends in our DFT code, with the learned potential PET-MAD choosing the steps (168 atoms): 4,930 s on 16 vCPUs (Intel Xeon).", "rev-vdW-DF2 single point of a molecule in our DFT code, with a search for lower electronic states, 2 runs (5 to 8 atoms): 14 to 21 s each on 8 vCPUs (AMD EPYC).", "RPBE single point of a molecule in our DFT code, with a search for lower electronic states, 2 runs (5 to 8 atoms): 6 to 11 s each on 8 vCPUs (AMD EPYC).", "HSE06-D3(BJ) single point of a molecule in our DFT code, with a search for lower electronic states, 2 runs (5 to 8 atoms): 18 to 24 s each on 8 vCPUs (AMD EPYC).", "ωB97M-V single point of a molecule in our DFT code, with a search for lower electronic states, 2 runs (5 to 8 atoms): 39 to 50 s each on 8 vCPUs (AMD EPYC).", "rev-vdW-DF2 single point in our DFT code, with a search for lower electronic states (160 atoms): 64 s on 16 vCPUs (AMD EPYC).", "RPBE single point in our DFT code, with a search for lower electronic states (160 atoms): 91 s on 16 vCPUs (Intel Xeon).", "HSE06-D3(BJ) single point in our DFT code, with a search for lower electronic states (160 atoms): 25 s on one H200.", "ωB97M-V single point in our DFT code, with a search for lower electronic states (160 atoms): 73 s on one H200.", "rev-vdW-DF2 single points on 5 structures in our DFT code, with a search for lower electronic states (168 atoms): 512 s on 16 vCPUs (AMD EPYC).", "RPBE single points on 5 structures in our DFT code, with a search for lower electronic states (168 atoms): 404 s on 16 vCPUs (AMD EPYC).", "HSE06-D3(BJ) single points on 5 structures in our DFT code, with a search for lower electronic states (168 atoms): 101 s on one H200.", "ωB97M-V single points on 5 structures in our DFT code, with a search for lower electronic states (168 atoms): 356 s on one H200.", "r²SCAN+rVV10 force constants by finite differences in our DFT code, 6 runs (160 to 168 atoms): 383 to 1,949 s each on 16 vCPUs (AMD EPYC).", "r²SCAN+rVV10 force constants by finite differences in our DFT code, 2 runs (5 to 8 atoms): 71 to 106 s each on 8 vCPUs (AMD EPYC).", "single points of a molecule or a capped cluster in HSE06-D3(BJ), ωB97M-V, r²SCAN+rVV10, in a triple-zeta basis, in our DFT code, 8 runs (5 to 22 atoms): 6 to 40 s each on 8 vCPUs (AMD EPYC, Intel Xeon).", "CCSD(T) of a molecule or a capped cluster in a triple-zeta basis, with MP2 in a quadruple-zeta one, in our DFT code, 6 runs (14 to 22 atoms): 52 to 182 s each on 16 vCPUs (AMD EPYC, Intel Xeon).", "CCSD(T) of a molecule or a capped cluster in a triple-zeta basis, with MP2 in a quadruple-zeta one, in our DFT code, 2 runs (5 to 8 atoms): 10 to 20 s each on 8 vCPUs (AMD EPYC)."]}